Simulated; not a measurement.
{"formula": "ScCrFe", "space_group": "C2/m", "property": "orbital make-up of the electronic states", "method": {"name": "r²SCAN, with Löwdin's projections of the states", "program": "our DFT code", "known_error": "In our tests on 61 crystals, our DFT code and VASP agreed within 0.05 eV on a centre and 1 point on a share nine times in ten, but another choice of orbitals often changes a share by 10 to 60% of itself, and typically moves a centre by 0.1 eV, or by 0.3 for an early metal's d and 0.7 for a metal's p."}, "notes": ["Our DFT code projects the states on free atoms' orbitals, made orthogonal by Löwdin's method, and our own script averages over energy, so counts and shares are approximate.", "A shell's centre is the mean energy of the middle 80% of its filled states, over all its element's atoms, and its marks are the means around their 10% and 90% points. Its count includes its share of the bonds, so a formally empty shell has one too.", "Energies are from the Fermi level, and states are counted down to −12 eV, or −17 for Sc 3d and Cr 3d. A shell may have gaps between its marks, so its centre is a mean and needn't be a level. Weight in a distant band can pull a mark far out, and the centre too.", "Densities of states are of both spins, and are converged to about 5%, except beside narrow peaks and in dips. Those at the Fermi level are averaged over about 0.1 eV, so beside a steep edge they take in its tail.", "The rest of the states lies in shells that aren't named, such as most elements' outer s, or in no orbital, as between the atoms. Most metals' empty p shells aren't projected on, so their neighbours' counts and shares take in part of that weight.", "The d shell of Sc is wide enough to take in part of the neighbours' states, so its weight in the filled states and at the Fermi level can be too high.", "The remaining notes are on the crystal's structure and ground state.", "r²SCAN puts the magnetic metals Cr, Fe and Co too low in energy beside many of their compounds, so one that has been made can seem unstable, most of all where that element is among its competing phases.", "A non-collinear magnetic order, of which none was calculated, may be lower.", "r²SCAN can give a metal moments that are too large, or that the real one lacks, and can choose the wrong order.", "r²SCAN's large moments on Cr made several metals' volumes over 5% too large in our tests."], "structure": {"cell": {"a": 8.657, "b": 5.135, "c": 4.969, "beta": 120.78}, "sites": [["Sc", "4i", 0.375, 0, 0.6248], ["Cr", "2a", 0, 0, 0], ["Cr", "2c", 0, 0, 0.5], ["Fe", "4e", 0.25, 0.25, 0]], "relaxed_in": "r²SCAN", "starting_structure": "a calculated one from the Alexandria database"}, "values": {"filled_shells": {"Sc 3d": {"electrons_per_atom": 1.9, "centre_eV": -1.45, "lower_mark_eV": -3.5, "upper_mark_eV": -0.2}, "Cr 3d": {"electrons_per_atom": 5.1, "centre_eV": -2.04, "lower_mark_eV": -3.4, "upper_mark_eV": -0.7}, "Fe 3d": {"electrons_per_atom": 6.7, "centre_eV": -2.35, "lower_mark_eV": -3.7, "upper_mark_eV": -0.6}}, "states_at_the_fermi_level_per_eV_per_atom": 0.66, "mean_states_per_eV_per_atom_in_ranges_from_the_fermi_level": {"−1.5 to 0 eV": 1.22, "−0.3 to 0 eV": 0.93, "0 to 0.3 eV": 0.51, "0 to 1.5 eV": 0.95}, "shares_at_the_fermi_level_percent": {"Sc 3d": 36, "Fe 3d": 26, "Cr 3d": 21, "the rest": 18}, "states_at_the_fermi_level_per_eV_per_atom_of_its_element": {"Sc 3d": 0.71, "Cr 3d": 0.41, "Fe 3d": 0.53}}, "ground_state": {"method": "r²SCAN", "program": "our DFT code", "energy_above_hull_meV_per_atom": 126, "magnetic_order": "ferrimagnetic"}, "notes_on_the_results": {"notes": ["Within 1.5 eV of the Fermi level the density of states, per eV and atom and averaged over about 0.1 eV, is highest (1.53) at −0.60 eV. Within 1.5 eV of the Fermi level it is lowest (0.46) at +0.25 eV.", "The remaining notes are on the crystal's structure and ground state.", "The crystal's relaxation began in space group Imma with 6 atoms in the primitive cell, and didn't keep that symmetry."]}, "run_times": {"this_property": ["Our DFT code, r²SCAN single point with density of states (6 atoms, 648 k-points, 3,840-point k-mesh for the density of states, spin-polarised): 62 s on 16 vCPUs (AMD EPYC)."]}}